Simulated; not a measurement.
{"formula": "Rb3AgCu2Br8", "space_group": "P-3m1", "property": "band gap", "method": {"name": "HSE06, without phonons or spin–orbit coupling", "program": "The DFT code, with its own PAW data", "known_error": "In our tests on 44 magnetic insulators of 3d metals, HSE06 missed the measured gap, mostly an edge of absorption, by 0.7 eV on average, and was usually too wide."}, "notes": ["The remaining notes are on the crystal's structure and ground state.", "r²SCAN binds monovalent Cu in halides too weakly against divalent Cu and the metal, by 0.3 to 0.5 eV for each Cu atom in our tests against measurement. So it makes the real CuCl, CuBr and CuI unstable, and halides with less Cu too stable.", "Without a U, r²SCAN+rVV10 can turn an insulating oxide or halide with moments into a metal.", "r²SCAN+rVV10 can give a metal moments that are too large, or that the real one lacks, and can choose the wrong order."], "values": {"band_gap_eV": 0.6, "gap_type": null, "least_direct_gap_eV": null, "sizes_of_the_largest_moments_within_atomic_spheres_μB": {"Cu": 0.56}}, "structure": {"cell": {"a": 7.298, "c": 9.563}, "sites": [["Rb", "1a", 0, 0, 0], ["Rb", "2d", "1/3", "2/3", 0.3857], ["Ag", "1b", 0, 0, 0.5], ["Cu", "2d", "1/3", "2/3", 0.8044], ["Br", "2d", "1/3", "2/3", 0.044], ["Br", "6i", 0.1663, 0.8337, 0.6828]], "relaxed_in": "r²SCAN+rVV10", "starting_structure": "a calculated one from the Alexandria database"}, "ground_state": {"method": "r²SCAN+rVV10", "program": "dft", "energy_above_hull_meV_per_atom": 43, "band_gap_eV": 0.0, "magnetic_order": "antiferromagnetic"}, "notes_on_the_results": {"notes": ["The band edges were sought over the whole zone, but the least direct gap wasn't.", "HSE06's state is the lowest that the DFT code found in a search among other orbitals, spin states and valences, in the ground state's cell and magnetic order.", "It lies 21 meV per atom below the state that HSE06 reaches without a search, which has no gap.", "Its electrons have less symmetry than the structure, which wasn't relaxed in that state.", "A distortion would probably widen the gap.", "The search can miss a lower state, and doesn't try orders of the charges or orbitals that need a larger cell.", "The gap is from a k-mesh of 36 points, and changes by under 1% on one of 96.", "The structure was relaxed as a metal's, since r²SCAN+rVV10 leaves it no gap.", "The remaining notes are on the crystal's structure and ground state.", "The ground state's Fermi level lies about 0.2 eV below a gap of about 2.7 eV, with 2 holes between them for every 14 atoms."]}, "run_times": {"this_property": ["HSE06 single point (14 atoms, 36 k-points, spin-polarised): 32 s on 16 vCPUs (Intel Xeon).", "HSE06 search for a lower state of the electrons (14 atoms, 36 k-points, spin-polarised): 12 min on 16 vCPUs (Intel Xeon).", "HSE06 single point with a search for the band edges (14 atoms, 36 k-points, spin-polarised): 41 s on 16 vCPUs (Intel Xeon).", "HSE06 single point with a search for the band edges, on a denser k-mesh (14 atoms, 96 k-points, spin-polarised): 1.8 min on 16 vCPUs (Intel Xeon).", "Together these used 4.1 vCPU-hours."]}}